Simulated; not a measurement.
{"formula": "Pd2Ge", "space_group": "P-62m", "property": "phonon-limited electrical resistivity", "method": {"name": "Harmonic phonons and their coupling to the electrons by linear response in r²SCAN, without spin–orbit coupling, and then the Boltzmann equation, whose result our own script scales to the converged plasma energy", "program": "dft", "known_error": "In our tests it gave 0.35 to 1.6 times the measured resistivities of 37 compounds, and typically 0.85 times."}, "notes": ["The mesh of phonons stands for a supercell 13 Å wide. The electrons' smearing of 0.4 eV, with which the phonons were calculated, can hide a weak charge-density wave. For the sums over the Fermi surface, the phonons and their coupling were interpolated onto a much denser mesh.", "The resistivity that is given without an axis is the inverse of the conductivity's mean over directions, the mean free path is a mean too, and the plasma energy a root mean square.", "In our tests on 20 superconductors, λ in r²SCAN was typically 1.5 times the value inferred from experiment."], "caution": "The crystal's structure or ground state is in some doubt; see the notes after the results.", "values": {"resistivity_300K_microohm_cm": 17, "resistivity_by_axis_300K_microohm_cm": {"a": 18, "c": 14}, "resistivity_rise_300K_percent_per_K": 0.35, "resistivity_77K_microohm_cm": 3.5, "resistivity_of_8nm_wire_along_best_of_three_axes_300K_microohm_cm": 30, "current_weighted_mean_free_path_300K_nm": 11, "drude_lifetime_300K_fs": 12, "electronic_thermal_conductivity_by_wiedemann_franz_300K_W_per_m_K": 44, "plasma_energy_eV": 4.9, "plasma_energy_by_axis_eV": {"a": 4.5, "c": 5.5}, "root_mean_square_fermi_speed_1e6_m_per_s": 0.82, "states_of_both_spins_at_fermi_level_per_eV_per_atom": 0.21, "electron_phonon_coupling_lambda": 0.31, "transport_electron_phonon_coupling": 0.35, "phonon_energy_below_which_half_of_the_transport_coupling_lies_meV": 8.9, "phonon_energy_below_which_half_of_the_resistivity_at_77K_lies_meV": 7.9}, "structure": {"cell": {"a": 6.671, "c": 3.514}, "sites": [["Pd", "3f", 0.3931, 0, 0], ["Pd", "3g", 0.733, 0, 0.5], ["Ge", "1a", 0, 0, 0], ["Ge", "2d", "1/3", "2/3", 0.5]], "relaxed_in": "r²SCAN", "starting_structure": "a calculated one from the Materials Project"}, "ground_state": {"method": "r²SCAN", "program": "dft", "energy_above_hull_meV_per_atom": 0, "magnetic_order": "none"}, "notes_on_the_results": {"notes": ["In μΩ cm, the resistivity is 1207 times the transport coupling, λ_tr, over the square of the plasma energy in eV, times 0.98 for how fully 300 K excites the phonons, and times 0.96 for the rest: the current favours the states that scatter least, and the bands change within kT of the Fermi level. The rise with temperature and the value at 77 K are by Ziman's formula, which at 77 K lay 10 to 80% above the full Boltzmann equation in our tests.", "The wire is a square one along c, the best of three directions at right angles, whose walls scatter every electron diffusely. Wires in other directions may differ: in our two tests on cubic metals, they gave up to 7% more in NiAl, and about twice as much in ReO₃.", "The mean free path isn't scaled to the converged plasma energy, and its convergence with the mesh for the Fermi surface wasn't checked. With an eighth of the points on the mesh for the Fermi surface, the resistivity comes out 2% lower, and changes by up to 2% along single directions, and the wire's differs by 9%. The full mesh's density of states is within 3% of the converged one. The phonons' own mesh wasn't refined.", "The remaining notes are on the crystal's structure and ground state.", "Learned potentials relaxed some other structures of this formula and put them higher, and DFT didn't calculate them, so one may still be lower."]}, "run_times": {"this_property": ["r²SCAN single point, 2 runs (9 atoms): 8 s (112 k-points) and 16 s (896 k-points) on 4 vCPUs.", "r²SCAN relaxation (9 atoms, 396 k-points, 4 steps): 29 s on 4 vCPUs (Intel Xeon).", "r²SCAN DFPT electron–phonon coupling with its ground state, Boltzmann resistivity and Eliashberg equations (9 atoms, 128 k-points, 16-point q-mesh, 3,456-point fine k- and q-mesh): 78 min on 60 vCPUs (Intel Xeon).", "Together these used 78 vCPU-hours."]}}